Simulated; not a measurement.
{"formula": "FrICl2", "space_group": "R-3m", "property": "spin–orbit splittings at the band edges", "method": {"name": "r²SCAN with spin–orbit coupling", "program": "dft", "known_error": "In our tests on 11 semiconductors with no atom heavier than tellurium, r²SCAN's split-off energies were typically 5% under the measured ones (in Carrier and Wei, arXiv:cond-mat/0403409), while its gaps are usually too narrow, and its spin splittings have had only one test against measurement (Sakano et al., arXiv:1205.3005)."}, "notes": ["The bands, and so the gap, were made self-consistent with spin–orbit coupling, with no atom moved.", "The crystal has an inversion, which with time reversal keeps every level twofold, so no band's spins are split.", "Coordinates of k are in the reciprocal axes of the conventional cell.", "The remaining notes are on the crystal's structure and ground state.", "Rough estimates, from structures that learned potentials relaxed, put some other structures of this formula higher, and DFT didn't calculate them.", "Nearly all the compounds of Fr from which the hull is built are copies of like elements' compounds, so a missing competing phase is likelier than usual.", "The gap of a halide in r²SCAN+rVV10 is typically 25 to 35% too narrow, by our tests."], "values": {"r²SCAN_gap_without_the_coupling_eV": 2.5, "r²SCAN_gap_with_the_coupling_eV": 2.4, "valence_top_at": "zone-boundary point k = (0, 0, 1.5)", "conduction_bottom_at": "near k = (0, 0, 0.62)", "valence_spin_splitting_meV": 0, "valence_spin_splitting_coefficient_α_eV_Å": 0, "conduction_spin_splitting_meV": 0, "conduction_spin_splitting_coefficient_α_eV_Å": 0}, "structure": {"cell": {"a": 6.312, "c": 12.338}, "sites": [["Fr", "3a", 0, 0, 0], ["I", "3b", 0, 0, 0.5], ["Cl", "6c", 0, 0, 0.2928]], "relaxed_in": "r²SCAN+rVV10", "starting_structure": "a guess, made by putting other elements into another crystal's structure, with its cell estimated from like compounds, by learned potentials and a fit to DFT's volumes"}, "ground_state": {"method": "r²SCAN+rVV10", "program": "dft", "energy_above_hull_meV_per_atom": 0, "magnetic_order": "none"}, "notes_on_the_results": {"notes": ["Without the coupling, neither edge is a threefold level that lies clear of the other bands, so no split-off energy is given."]}, "run_times": {"this_property": ["r²SCAN single point, 2 runs (4 atoms): 9 s (80 k-points) and 14 s (7×7×7 k-mesh) on 4 vCPUs (Intel Xeon).", "r²SCAN single point with band energies, 2 runs (4 atoms, 80 k-points): 13 s (bands at 40 k-points) and 16 s (bands at 71 k-points) on 4 vCPUs (Intel Xeon).", "r²SCAN+SOC single point with band energies (4 atoms, 80 k-points, with a search for the band edges over many further k-points): 36 s on 16 vCPUs (Intel Xeon).", "Together these used 13 vCPU-minutes."]}}